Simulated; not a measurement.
{"formula": "Ra3Sc2AmO9", "space_group": "P-3m1", "property": "magnetic ground state among collinear orders", "method": {"name": "r²SCAN", "program": "dft", "known_error": "On compounds of Ce, Yb and the actinides in our tests, it told rightly whether a magnet has a net moment or is an antiferromagnet in 29 of 41, and gave moments to 30 of 43 that have no magnetic order."}, "notes": ["The moments are spins alone, and a site's is that within a sphere whose radius is about 0.4 of its atom's shortest bond.", "A label such as O2 counts that element's sites, in the structure's order.", "The values with spin–orbit coupling rest on a further run, with no atom moved and the spins started along c. All the others leave it out.", "Nearly all the compounds of Am and Ra from which the hull is built are copies of like elements' compounds, so a missing competing phase is likelier than usual.", "A partly filled 5f shell has several states in r²SCAN, and a calculation can end in one that is up to 0.1 eV per atom above the lowest, with another gap and another ranking of the magnetic orders. In our tests against measurement, r²SCAN bound trivalent americium too weakly, by about 0.8 eV for each Am atom, and tetravalent by 0.4. So it can make americium divalent where it really isn't.", "The moments on americium are the spins alone, without the orbital moment, which opposes the spin and is usually as large or larger. The real moments on americium, and their order, may be quite different, or they may vanish.", "r²SCAN puts the filled 5f levels of americium too high and the empty ones too low, so the real gap may be much wider than r²SCAN's, as it was by 1.5 to 2 eV in our tests of three dioxides.", "The ground state's two gaps alone don't show whether spin–orbit coupling has inverted the bands."], "caution": "Some of these results are doubtful; see the notes after them.", "structure": {"cell": {"a": 5.993, "c": 7.382}, "sites": [["Ra", "1a", 0, 0, 0], ["Ra", "2d", "1/3", "2/3", 0.325], ["Sc", "2d", "1/3", "2/3", 0.8516], ["Am", "1b", 0, 0, 0.5], ["O", "3e", 0.5, 0, 0], ["O", "6i", 0.1634, 0.8366, 0.662]], "relaxed_in": "r²SCAN", "starting_structure": "a guess, made by putting other elements into another crystal's structure, with its cell estimated from like compounds, by learned potentials and a fit to DFT's volumes"}, "values": {"magnetic_order": "ferromagnetic", "kind_of_order_is_decided_in_this_method": false, "net_moment_μB_per_formula_unit": 3.0, "magnetisation_T": 0.15, "site_moments_μB": {"Am": 3.23, "O2": [-0.1, -0.13]}, "with_spin_orbit": {"sizes_of_spin_moments_μB": {"Am": 2.95}, "net_spin_moment_μB_per_formula_unit": 2.86}, "without_it_on_the_same_k_points": {"sizes_of_spin_moments_μB": {"Am": 3.23}, "net_spin_moment_μB_per_formula_unit": 3.0}, "list_of_orders": [{"order": "spins opposed in 2/3 of the Am–Am pairs at 6.00 Å and all at 7.37 Å", "energy_meV_per_magnetic_atom": -6.2}, {"order": "spins opposed in 2/3 of the Am–Am pairs at 6.00 Å and none at 7.37 Å", "energy_meV_per_magnetic_atom": -6.0}, {"order": "parallel spins", "energy_meV_per_magnetic_atom": 0}, {"order": "spins opposed in none of the Am–Am pairs at 6.00 Å and all at 7.37 Å", "energy_meV_per_magnetic_atom": 0.1}]}, "ground_state": {"method": "r²SCAN", "program": "dft", "energy_above_hull_meV_per_atom": 0}, "notes_on_the_results": {"notes": ["By their coarse meshes of k-points, the list's energies can be several meV off.", "The magnetic order is undecided, since an order that lay near or below parallel spins in rougher runs has no final run on this structure. The values are for the lowest that has one.", "This is the lowest state found from four collinear starts. The list's distances and energies, per Am, are from rougher runs with fewer k-points, on the structure to which parallel spins first relaxed. With the two compared states relaxed and with the full k-points, the best other state lies 3.8 meV per Am higher.", "Parallel spins gain 17.2 meV per Am by a distortion that changes the crystal's symmetry, to which an opposed order led. Much of that gain may come from another filling of the f orbitals, and not from the atoms' moves.", "A distortion to a lower symmetry shifts atoms by up to 0.03 Å, which is averaged out in the structure that is given. Before that averaging, Am has 6 O (2 at 2.05 and 4 at 2.09 Å).", "Another order, which lay 6.0 meV per Am below parallel spins in the rougher runs, has no final run on this state's structure. So their lead may be smaller."]}}